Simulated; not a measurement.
{"material": "amorphous Sn₇₃Ga₁₇In₁₀ oxide", "nominal_atomic_percent": {"Ga": 5.93, "In": 3.49, "O": 65.1, "Sn": 25.48}, "how_its_cells_were_made": "The learned potential PET-MAD-S 1.6 cooled 6 melts of about 101 atoms (starting temperature 3200 to 3700 K) at 71 to 240 K/ps, with its pressure corrected to DFT's, to 45% of their starting temperature, and then to 300 K in a few ps. VASP, in r²SCAN+rVV10 without spin, then relaxed each glass's atoms and volume at 0 K. Springs kept the hot anions from pairing. So fast a quench leaves more disorder than a real glass has, and the composition may really crystallise or unmix.", "cells": 6, "density": {"method": "The volume that VASP's r²SCAN+rVV10 gave after the learned potential's quench.", "known_error": "It was 4% from the measured density (root mean square) in 45 oxide glasses and dense films.", "g_per_cm3": 6.31}, "thermal_conductivity": {"method": "Calculated by the harmonic theory of Allen and Feldman, in r²SCAN+rVV10 without spin, by our plane-wave PAW DFT code. That relaxed each cell's atoms again at its volume, to 0.003 eV/Å, and found its force constants by perturbation theory, at 500 eV and Γ. They were interpolated to 4×4×4 wavevectors, with the long-ranged forces of the Born charges. A mode's diffusivity sums its couplings to the others by the heat flux, and we gave that sum's delta function a Gaussian's standard deviation of 1.1 meV, which is four spacings of the lower half of the modes. The modes have Bose–Einstein statistics, and the structure is frozen at every temperature. Anharmonicity, the long free paths of sound waves, any electrons' heat and a film's interfaces are left out.", "known_error": "It usually reads low, and it failed its check on films. For about 55 bulk oxide glasses at room temperature, it gave a median 0.8 of the measured value, and 0.65 to 1.1 for eight in ten. About a quarter of those were measured as diffusivities, which we multiplied by our own heat capacities. For 19 oxide and nitride films the median was 0.8 too, but that range was 0.5 to 1.6, and it predicted the changes between one laboratory's films no better than assuming none. In–Zn and In–Ga–Zn oxides read 0.45 to 0.75, and no oxide of Hf or Zr could be checked. Other temperatures are nearly unchecked, and the cold values can be much lower still, as Si₃N₄'s was at 100 K.", "numerical_tests": "In tests on three to fourteen oxide cells each, other k-points, a higher cutoff or HSE06 moved the value at 300 K by under 2%. Twice the atoms moved Al₂O₃'s by 2%, and SiO₂'s by −1 ± 8%. VASP's force constants, with our own sum, agreed within 3% in two cells.", "cautions": ["Some of these results are doubtful; see the notes after them."], "at_300_k_w_per_m_k": 0.786, "its_standard_error_over_the_cells": 0.03, "by_cell_at_300_k_w_per_m_k": {"1": 0.845, "2": 0.787, "3": 0.676, "4": 0.836, "5": 0.809, "6": 0.761}, "thermal_diffusivity_at_300_k_mm2_per_s": 0.323, "by_temperature_w_per_m_k": {"100 K": 0.42, "150 K": 0.562, "200 K": 0.663, "250 K": 0.735, "300 K": 0.786, "400 K": 0.849, "500 K": 0.883, "600 K": 0.904}, "notes_on_the_results": {"cautions": ["In cell 3, some interpolated modes away from Γ are imaginary, and are left out."]}}, "minimum_thermal_conductivity": {"method": "Cahill and Pohl's formula, for comparison, with the speeds of sound from Voigt's averages of VASP's r²SCAN+rVV10 elastic constants. For those a learned potential proposed how the ions follow a strain.", "known_error": "For about 75 oxides and nitrides, the value at 300 K was a median 1.0 times the measured one, and 0.7 to 1.6 for eight in ten. Such cells' Young's moduli average about a fifth under the measured ones, so the speeds are probably a tenth low.", "longitudinal_and_transverse_speeds_km_per_s": [5.12, 2.69], "at_300_k_w_per_m_k": 0.95, "at_high_temperature_w_per_m_k": 1.1}, "thermodynamics": {"method": "Our harmonic sums over the same r²SCAN+rVV10 modes of our DFT code, at constant volume.", "known_error": "They weren't checked against measurements. They leave out anharmonicity, expansion, the glass transition and the configurational entropy.", "heat_capacity_j_per_g_k": {"100 K": 0.16, "150 K": 0.24, "200 K": 0.303, "250 K": 0.35, "300 K": 0.385, "400 K": 0.43, "500 K": 0.455, "600 K": 0.471}, "vibrational_entropy_at_300_k_j_per_k_and_mole_of_atoms": 19.8, "zero_point_energy_mev_per_atom": 68.5}, "vibrations": {"method": "Our sums over the same harmonic r²SCAN+rVV10 modes and Allen–Feldman diffusivities of our DFT code, with the cells pooled. A participation ratio is 1 where all atoms share a mode's energy equally.", "known_error": "They weren't checked against measurements. In four cells of various glasses, VASP's wavenumbers agreed within about 5 cm⁻¹ (root mean square). So small a cell describes the lowest band poorly, and overstates a localised mode's participation ratio.", "columns": ["per cent of the modes", "their mean diffusivity in mm²/s", "per cent of the conductivity at 300 K", "their mean participation ratio at Γ", "per cent of the infrared intensity at Γ, by the Born charges of every cell"], "by_wavenumber_per_cm": {"0 to 50": [1.5, 0.922, 5.7, 0.18, 0.2], "50 to 100": [7.1, 0.529, 15.3, 0.27, 0.9], "100 to 150": [10.0, 0.431, 17.2, 0.31, 1.6], "150 to 200": [9.6, 0.382, 14.3, 0.37, 4.0], "200 to 250": [9.2, 0.32, 11.0, 0.39, 5.8], "250 to 300": [8.3, 0.262, 7.8, 0.38, 7.7], "300 to 350": [6.2, 0.209, 4.4, 0.33, 8.6], "350 to 400": [5.4, 0.19, 3.3, 0.27, 8.9], "400 to 450": [6.1, 0.215, 3.8, 0.25, 11.2], "450 to 500": [6.4, 0.26, 4.5, 0.27, 11.4], "500 to 550": [6.2, 0.259, 4.0, 0.27, 11.2], "550 to 600": [5.4, 0.255, 3.1, 0.24, 10.7], "600 to 650": [4.9, 0.235, 2.4, 0.22, 6.7], "650 to 700": [4.9, 0.207, 1.8, 0.2, 4.5], "700 to 750": [4.8, 0.144, 1.1, 0.14, 3.4], "750 to 800": [2.6, 0.079, 0.3, 0.07, 1.8], "800 to 850": [0.8, 0.034, 0.0, 0.03, 0.8], "850 to 900": [0.2, 0.013, 0.0, 0.02, 0.2], "900 to 950": [0.2, 0.012, 0.0, 0.01, 0.3]}}, "dielectric_response": {"method": "Perturbation theory in r²SCAN+rVV10 by our DFT code, on a shifted 2×2×2 mesh, with the ions' part from the harmonic modes at Γ. One soft mode can dominate that part in a cell, so these are medians over every cell.", "known_error": "These weren't themselves checked against measurements. In 356 oxide cells both constants were a median 2% above those of a method in VASP, whose static constant erred by about 25% against measured oxides. That one was 1.6 to 1.8 times too high for five of nine films with much La or Zr, and only 0.4 to 0.6 of the four highest measured constants, those of Nb₂O₅, SrTa₂O₆, LaLuO₃ and a bismuth borate.", "electronic_dielectric_constant": 4.18, "static_dielectric_constant": 14.1, "mean_born_charges_e": {"Ga": 3.12, "In": 3.37, "O": -2.06, "Sn": 4.06}}, "notes_on_the_results": {"remarks": ["1 of the 6 melts showed Bragg peaks at first, and ended amorphous only when cooled again, faster."]}, "run_times": ["r²SCAN+rVV10 relaxation, perturbation theory with a field and Allen–Feldman sums in our DFT code, 6 runs (98 to 103 atoms): 597 to 763 s each on 16 vCPUs (AMD EPYC)."]}